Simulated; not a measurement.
{"formula": "AsIF3", "space_group": "Pc", "property": "orbital make-up of the electronic states", "method": {"name": "r²SCAN+rVV10, with Löwdin's projections of the states", "program": "our DFT code", "known_error": "In our tests on 61 crystals, our DFT code and VASP agreed within 0.05 eV on a centre and 1 point on a share nine times in ten, but another choice of orbitals often changes a share by 10 to 60% of itself, and typically moves a centre by 0.1 eV, or by 0.3 for an early metal's d and 0.7 for a metal's p."}, "notes": ["Our DFT code projects the states on free atoms' orbitals, made orthogonal by Löwdin's method, and our own script averages over energy, so counts and shares are approximate.", "A shell's centre is the mean energy of the middle 80% of its filled states, over all its element's atoms, and its marks are the means around their 10% and 90% points. Its count includes its share of the bonds, so a formally empty shell has one too.", "What a shell has below the lowest energy that is counted, as in the 2s bands of N, O and F, is left out, so its count can be short.", "Energies are from the Fermi level, and states are counted down to −12 eV, or −17 for As 4s. A shell may have gaps between its marks, so its centre is a mean and needn't be a level. Weight in a distant band can pull a mark far out, and the centre too.", "Densities of states are of both spins, and are converged to about 5%, except beside narrow peaks and in dips. Those at the Fermi level are averaged over about 0.1 eV, so beside a steep edge they take in its tail.", "The rest of the states lies in shells that aren't named, such as most elements' outer s, or in no orbital, as between the atoms.", "These states are calculated without spin–orbit coupling, which would split I 5p."], "caution": "The crystal's structure or ground state is in some doubt; see the notes after the results.", "values": {"filled_shells": {"As 4s": {"electrons_per_atom": 1.5, "centre_eV": -7.77, "lower_mark_eV": -11.1, "upper_mark_eV": -2.2}, "As 4p": {"electrons_per_atom": 1.4, "centre_eV": -5.46, "lower_mark_eV": -7.1, "upper_mark_eV": -2.3}, "I 5p": {"electrons_per_atom": 4.9, "centre_eV": -2.27, "lower_mark_eV": -4.8, "upper_mark_eV": -0.7}, "F 2p": {"electrons_per_atom": 5.5, "centre_eV": -5.12, "lower_mark_eV": -7.7, "upper_mark_eV": -3.6}}, "states_at_the_fermi_level_per_eV_per_atom": 0.094, "mean_states_per_eV_per_atom_in_ranges_from_the_fermi_level": {"−1.5 to 0 eV": 0.22, "−0.3 to 0 eV": 0.11, "0 to 0.3 eV": 0.096, "0 to 1.5 eV": 0.065}, "shares_at_the_fermi_level_percent": {"I 5p": 96, "the rest": 4}, "states_at_the_fermi_level_per_eV_per_atom_of_its_element": {"As 4s": 0.0, "As 4p": 0.001, "I 5p": 0.45, "F 2p": 0.0}}, "structure": {"cell": {"a": 4.672, "b": 10.008, "c": 5.803, "beta": 128.65}, "sites": [["As", "2a", 0, 0.161, 0], ["I", "2a", 0.0054, 0.5242, -0.0177], ["F", "2a", 0.3483, 0.1911, -0.0241], ["F", "2a", 0.6498, 0.1924, 0.6265], ["F", "2a", 0.9978, -0.0099, 0.95]], "relaxed_in": "r²SCAN+rVV10", "starting_structure": "a calculated one from the Alexandria database"}, "ground_state": {"method": "r²SCAN+rVV10", "program": "our DFT code", "energy_above_hull_meV_per_atom": 45, "magnetic_order": "none"}, "notes_on_the_results": {"notes": ["Within 1.5 eV of the Fermi level the density of states, per eV and atom and averaged over about 0.1 eV, is highest (0.35) at −1.20 eV. Within 1.5 eV of the Fermi level it is lowest (0.037) at +1.05 eV.", "The remaining notes are on the crystal's structure and ground state.", "The crystal's relaxation moved far from the starting structure.", "The crystal's structure is within 0.1 Å of space group Aem2.", "In our runs, under 1% of the halogen-rich crystals that began from a measured structure were metals without moments. So the real crystal may distort, split its valences or take moments, and have a gap, though HSE06 seldom opened one in such a metal's own structure."]}, "run_times": {"this_property": ["Our DFT code, r²SCAN+rVV10 single point with density of states (10 atoms, 256 k-points, 1,575-point k-mesh for the density of states): 82 s on 16 vCPUs (Intel Xeon)."]}}